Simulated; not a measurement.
{"formula": "SrNiGe", "space_group": "Pnma", "property": "pair of antisites", "of": {"defect": "Ge and Ni on each other's sites", "charge": 0}, "method": {"name": "r²SCAN supercell, relaxed in a fixed cell", "program": "dft", "known_error": "It wasn't checked against measurement; in our tests larger cells changed it by up to 0.52 eV, and may change it by more where the two atoms aren't neighbours or leave their sites."}, "notes": ["Two nearby atoms of unlike elements, from among Ge, Ni and Sr, were exchanged in a supercell of 48 atoms that repeats every 10.1 Å, and all atoms were relaxed in the fixed cell."], "values": {"energy_to_exchange_two_nearby_atoms_eV": 1.95}, "structure": {"cell": {"a": 5.72, "b": 4.142, "c": 11.416}, "sites": [["Sr", "4c", 0.1199, 0.25, 0.1443], ["Ni", "4c", 0.0992, 0.25, 0.4563], ["Ge", "4c", 0.3656, 0.25, 0.8733]], "relaxed_in": "r²SCAN", "starting_structure": "a measured one from the Crystallography Open Database"}, "ground_state": {"method": "r²SCAN", "program": "dft", "energy_above_hull_meV_per_atom": 0, "magnetic_order": "none"}, "notes_on_the_results": {"notes": ["The cheapest pair that stays exchanged is Ge–Ni (2.29 Å), whose exchange takes 1.95 eV.", "The mean distance to the atoms that were nearest to each site goes from 2.31 to 2.35 Å with Ni on Ge's site (1 Ge and 2 Ni) and from 2.31 to 2.47 Å with Ge on Ni's site (1 Ni and 2 Ge, which end at 2.29 to 2.59 Å).", "One Sr lies 6.6 Å away, about as far as the supercell reaches, yet its bond to one Ge, which is 4.0 Å from the defect, goes from 3.47 to 3.59 Å. So the distortion may be that of the defect and its copies together, and a lone one's may differ. A learned potential (PET-OMat) gave DFT its first guess, and found no other low minimum by pushing the atoms around this pair, leaving aside any in which it goes back. Ni–Sr (3.39 Å), Ge–Ni (2.36 Å) and Ni–Sr (3.19 Å) don't count, since on relaxing one of the two atoms goes back to its own site. Further pairs were relaxed only with that potential, which puts Ge–Sr (3.34 Å), Ge–Sr (3.40 Å), Ge–Sr (3.47 Å) and 2 more higher, though it can misrank them."]}, "run_times": {"this_property": ["The learned potential PET-OMat, relaxations of a supercell with an antisite pair (48 atoms, 9 defect positions): 42 s on 16 vCPUs (Intel Xeon).", "r²SCAN relaxation in a fixed cell, 5 runs (48 atoms, 16 k-points): from 57 s (7 steps) to 3.8 min (22 steps) on 16 vCPUs, summing to 9.5 min.", "r²SCAN single point, 10 runs: from 15 s (12 atoms, 512 k-points) to 3.5 min (48 atoms, 128 k-points) on 16 vCPUs (AMD EPYC), summing to 16 min.", "r²SCAN single point (12 atoms, 64 k-points): 13 s on 4 vCPUs (AMD EPYC).", "Together these used 7.1 vCPU-hours.", "Its runs, timed or not, include those on the perfect crystal."]}}